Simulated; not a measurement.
{"formula": "BaPd2Sb2", "space_group": "P4/nmm", "property": "surface energy and work function", "of": {"face": "(1 0 1)", "termination": "half a plane of Ba, with PdSb at 1.12 Å beneath it as cut"}, "method": {"name": "r²SCAN on a slab", "program": "dft", "known_error": "In our r²SCAN tests, work functions were 0.2 eV too low on average and up to 0.7 (37 faces of 16 crystals), and five elements' mean surface energies within 21% of measurement; compounds' are untested."}, "notes": ["The surface stress is rough: in our test on one face of a metal, it went from 0.8 to 1.9 N/m with the mesh and the thickness.", "The cut leaves half of one plane on each side, and a face that ends in a whole plane can have very different values.", "The cut breaks 17.8 Ba–Pd (3.55 to 3.66 Å), 10.7 Ba–Sb (3.62 to 3.65 Å) and 7.1 Pd–Sb (2.73 Å) bonds per nm², for the two new faces together.", "The slab is bare and stoichiometric. A learned potential (PET-OMat) chose its cut and starting positions, from which r²SCAN relaxed it. A reconstruction may have been missed, and no other thickness was tried.", "The values leave out spin–orbit coupling."], "values": {"surface_energy_J_per_m2": 0.72, "work_function_eV": 2.93, "tensile_surface_stress_averaged_over_directions_N_per_m": 0.8, "outer_atoms_move_out_from_slab_middle_A": {"Ba": -0.23}}, "structure": {"origin_choice": 2, "cell": {"a": 4.771, "c": 10.791}, "sites": [["Ba", "2c", 0.25, 0.25, 0.2442], ["Pd", "2a", 0.75, 0.25, 0], ["Pd", "2c", 0.25, 0.25, 0.6231], ["Sb", "2b", 0.75, 0.25, 0.5], ["Sb", "2c", 0.25, 0.25, 0.8773]], "relaxed_in": "r²SCAN", "starting_structure": "a calculated one from the Materials Project", "slab": {"atoms": 30, "thickness_A": 13.1, "surface_cell": {"a": 4.77, "b": 11.8, "gamma": 90.0}}}, "ground_state": {"method": "r²SCAN", "program": "dft", "energy_above_hull_meV_per_atom": 0, "magnetic_order": "none"}, "notes_on_the_results": {"notes": ["Another cut of this face gives 0.73 J/m²."]}, "run_times": {"this_property": ["The learned potential PET-OMat, first guess at the structure, which DFT may not use (10 atoms): 11 s on 4 vCPUs (AMD EPYC).", "The learned potential PET-OMat, screening and relaxations of candidate slabs, 4 runs (at most 112 atoms): from 26 s (1 face) to 5.3 min (13 faces) on 16 vCPUs, summing to 7.7 min.", "r²SCAN relaxation in a fixed cell, 5 runs (cell with vacuum): from 20 s (10 atoms, 64 k-points, 5 steps) to 80 s (30 atoms, 32 k-points, 6 steps) on 16 vCPUs (AMD EPYC), summing to 4.2 min.", "r²SCAN single point, 8 runs: from 19 s (10 atoms, 1,008 k-points) to 80 s (30 atoms, 72 k-points, cell with vacuum) on 16 vCPUs (AMD EPYC), summing to 5.4 min.", "r²SCAN single point (10 atoms, 144 k-points, cell with vacuum): 31 s on 4 vCPUs (AMD EPYC).", "Together these used 4.7 vCPU-hours.", "These runs were for 5 cuts of its faces together."]}}